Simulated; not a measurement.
{"series": "F at the O vacancy of amorphous SiO₂ in a stack of amorphous Al₂O₃ on amorphous SiO₂, by its depth at interface 1, amorphous Al₂O₃ under amorphous SiO₂", "what_changes": "its depth, and with it the local bonds and strain, which differ from site to site", "about": "These values are gathered from the members' own records, and the series may have further members that aren't given here. A pair of members is compared in the methods that have both. The methods disagree on it if two put it in opposite orders, each by more than any stated margin, and it's otherwise too close to tell if one is within that margin. Signs are counted likewise. A percentage is null where the mean size is within the margin. Agreement between methods doesn't show that they're right.", "quantities": [{"quantity": "the binding energy against the free atoms or radicals, in eV, with the Fermi level at mid-gap in amorphous Al₂O₃", "methods_and_checks": ["Plane-wave PAW DFT, with waves that fade out about a cutoff of 510 eV and end at 561, the one k-point (¼, ¼, ¼) and 0.01 eV of Gaussian smearing. The meta-GGA r²SCAN and the screened hybrid HSE06 each relaxed all the atoms, at a fixed lattice. The learned potential PET-MAD proposed the forms. Each defect is in its lowest held charge, and a group such as OH is whole unless a note says otherwise. A layer's band edges are calculated apart, in the same functional on a k-mesh, and lined up by the potential at its inner atoms. They are the bulk material's, and lack a thin layer's confinement, though a monolayer's are those of the lone sheet. A crystal's have r²SCAN's shift from spin–orbit coupling, which nothing else has, and a glass's lie in the tails of its bands. Against 10 measured activation energies of H₂'s reaction with dangling bonds and of the H's loss, with zero-point terms, HSE06 was 0.35 eV off on average (16% of their size). That missed our marks, but beat predicting no change between like cases. The others' mean misses were: HISS 0.36 eV (17%), r²SCAN 0.39 eV (18%). At the Si and Ge of a channel, its barriers counted from H₂ in the gas were on average 0.33 eV too low (21%), and its energies to free an H atom 0.48 eV too high (18%). Some of the measured barriers count from H₂ dissolved in the oxide, which could move that first error by 0.1 eV (6%) either way. Those are all in Si, SiGe, SiC or SiO₂, and no other material's, passivant's or step's energy was checked. r²SCAN's anharmonic X–H stretches were on average 2.6% from 12 measured ones, some of them on free surfaces. That failed our check, as it did no better between like cases than predicting no change. Against 10 measured levels of dangling bonds at Si and SiC under SiO₂, HSE06 was 0.58 eV off on average (28% of the gap). That failed our check, as it did no better between like cases than predicting no change. On Si its +1/0 levels were on average 0.31 eV too low (28%), and its 0/−1 levels 0.13 eV too high (12%). On SiC those of a C adatom over a second-layer C, which may not be the measured centre, were 2.01 eV too high (62%). Against 46 measured levels of main-group defects in bulk crystals, placed in the middle of such stacks' channels, HSE06 gave a value for 43, and was 0.13 eV off on average (7% of the gap). That missed our marks, but beat predicting no change between like cases. Against 24 measured levels of transition metals placed likewise, HSE06 was 0.18 eV off on average (13% of the gap). That passed our check. Against 9 measured levels in insulators, which are less surely assigned, HSE06 gave a value for 7, and was 0.54 eV off on average (8% of the insulator's calculated gap), mostly too low. That missed our marks, but beat predicting no change between like cases. Against 36 measured valence offsets at insulators, HSE06 was 0.73 eV off on average (36% of their size), mostly too low. That missed our marks, but beat predicting no change between like cases. HSE06's isotropic hyperfine couplings were a median of 22% from 9 measured ones. That missed our marks, but beat predicting no change between like cases."], "members": [{"member": "at a depth of -0.6 Å (O128, which was bonded to one Al and one Si)", "note": "At mid-gap HSE06 has the charge 0 when bare, and +1 with the passivant. Bare: In charge +2 and +1 the atoms ended in different forms in HSE06 and r²SCAN, so part of their difference is one of structure. With the passivant: In HSE06 these atoms have left their sites in the clean stack, by up to 1.6 Å: in charge −1, F236. The energies and levels of such a charge include that rearrangement. With the passivant: In charge +1 the atoms ended in different forms in HSE06 and r²SCAN, so part of their difference is one of structure. With the passivant: In HSE06's charge +1 the stack has rebonded well beyond the defect, and an atom over 5 Å away has moved by over 1 Å. Its energy and levels include that rearrangement. With the passivant: In HSE06 the far atoms' potential fits the model of charge +1 poorly, so its correction is less sure.", "HSE06": 6.82, "HISS": 7.01, "r²SCAN": 6.37}, {"member": "at a depth of 0.5 Å (O196, which was bonded to one Al and one Si)", "note": "At mid-gap HSE06 has the charge 0 when bare, and +1 with the passivant. Bare: In HSE06's charge +2 the form given has rebonded, so that the defect left the site at which it was made, or spread into the glass. A level to a charge that stayed includes that rearrangement, which needn't be undone when the carrier returns. Bare: In HSE06 the far atoms' potential fits the model of charge +2 poorly, so its correction is less sure. With the passivant: In HSE06 these atoms have left their sites in the clean stack, by up to 3.2 Å: in charge +1 and 0, O58; in charge −1, F236. The energies and levels of such a charge include that rearrangement. With the passivant: In HSE06's charge 0 the defect's rebonding has left Al33 short of a bond, about 6 Å away and 4.8 Å into the amorphous Al₂O₃ from interface 1, amorphous Al₂O₃ under amorphous SiO₂. In charge 0 an unpaired electron is centred there. A carrier on such an atom counts as staying at the defect, but the place given and the model of the images don't follow it there. With the passivant: In charge −1 the F has bonded to Al50, 3.2 Å from the vacant site, and the vacancy has the bare neutral's Al39–Si149 bond. That charge's energies and levels are those of the neutral vacancy with a fluoride beside it.", "HSE06": 5.94, "HISS": 6.28, "r²SCAN": 5.85}, {"member": "at a depth of 1.7 Å (O124, which was bonded to two Si)", "note": "At mid-gap HSE06 has the charge 0 when bare, and +1 with the passivant. With the passivant: In HSE06 these atoms have left their sites in the clean stack, by up to 1.9 Å: in charge −1, O57. The energies and levels of such a charge include that rearrangement.", "HSE06": 6.38, "HISS": 6.5, "r²SCAN": 6.24}, {"member": "at a depth of 5.9 Å (O211, which was bonded to two Si)", "note": "At mid-gap HSE06 has the charge 0 when bare, and +1 with the passivant. ", "HSE06": 6.69, "HISS": 7.1, "r²SCAN": 6.58}], "agreement": {"margin": 0.05, "all methods": {"on_each_member's_sign": {"agree": 4, "disagree": 0}, "on_each_pair's_order": {"agree": 5, "disagree": 1}}, "HISS against HSE06": {"on_each_member's_sign": {"agree": 4, "disagree": 0}, "on_each_pair's_order": {"agree": 5, "disagree": 1}, "mean_difference": 0.265, "mean_absolute_difference_as_percent_of_the_mean_size": 4.1, "mean_absolute_difference_in_changes_between_members_as_percent_of_their_mean_size": 34.6}, "r²SCAN against HSE06": {"on_each_member's_sign": {"agree": 4, "disagree": 0}, "on_each_pair's_order": {"agree": 5, "disagree": 1}, "mean_difference": -0.198, "mean_absolute_difference_as_percent_of_the_mean_size": 3.1, "mean_absolute_difference_in_changes_between_members_as_percent_of_their_mean_size": 37.6}}}, {"quantity": "the energy that passivation takes up, in eV, with atoms exchanged with their elements and the Fermi level at mid-gap in amorphous Al₂O₃", "methods_and_checks": ["Plane-wave PAW DFT, with waves that fade out about a cutoff of 510 eV and end at 561, the one k-point (¼, ¼, ¼) and 0.01 eV of Gaussian smearing. The meta-GGA r²SCAN and the screened hybrid HSE06 each relaxed all the atoms, at a fixed lattice. The learned potential PET-MAD proposed the forms. Each defect is in its lowest held charge, and a group such as OH is whole unless a note says otherwise. A layer's band edges are calculated apart, in the same functional on a k-mesh, and lined up by the potential at its inner atoms. They are the bulk material's, and lack a thin layer's confinement, though a monolayer's are those of the lone sheet. A crystal's have r²SCAN's shift from spin–orbit coupling, which nothing else has, and a glass's lie in the tails of its bands. Against 10 measured activation energies of H₂'s reaction with dangling bonds and of the H's loss, with zero-point terms, HSE06 was 0.35 eV off on average (16% of their size). That missed our marks, but beat predicting no change between like cases. The others' mean misses were: HISS 0.36 eV (17%), r²SCAN 0.39 eV (18%). At the Si and Ge of a channel, its barriers counted from H₂ in the gas were on average 0.33 eV too low (21%), and its energies to free an H atom 0.48 eV too high (18%). Some of the measured barriers count from H₂ dissolved in the oxide, which could move that first error by 0.1 eV (6%) either way. Those are all in Si, SiGe, SiC or SiO₂, and no other material's, passivant's or step's energy was checked. r²SCAN's anharmonic X–H stretches were on average 2.6% from 12 measured ones, some of them on free surfaces. That failed our check, as it did no better between like cases than predicting no change. Against 10 measured levels of dangling bonds at Si and SiC under SiO₂, HSE06 was 0.58 eV off on average (28% of the gap). That failed our check, as it did no better between like cases than predicting no change. On Si its +1/0 levels were on average 0.31 eV too low (28%), and its 0/−1 levels 0.13 eV too high (12%). On SiC those of a C adatom over a second-layer C, which may not be the measured centre, were 2.01 eV too high (62%). Against 46 measured levels of main-group defects in bulk crystals, placed in the middle of such stacks' channels, HSE06 gave a value for 43, and was 0.13 eV off on average (7% of the gap). That missed our marks, but beat predicting no change between like cases. Against 24 measured levels of transition metals placed likewise, HSE06 was 0.18 eV off on average (13% of the gap). That passed our check. Against 9 measured levels in insulators, which are less surely assigned, HSE06 gave a value for 7, and was 0.54 eV off on average (8% of the insulator's calculated gap), mostly too low. That missed our marks, but beat predicting no change between like cases. Against 36 measured valence offsets at insulators, HSE06 was 0.73 eV off on average (36% of their size), mostly too low. That missed our marks, but beat predicting no change between like cases. HSE06's isotropic hyperfine couplings were a median of 22% from 9 measured ones. That missed our marks, but beat predicting no change between like cases."], "members": [{"member": "at a depth of -0.6 Å (O128, which was bonded to one Al and one Si)", "note": "At mid-gap HSE06 has the charge 0 when bare, and +1 with the passivant. Bare: In charge +2 and +1 the atoms ended in different forms in HSE06 and r²SCAN, so part of their difference is one of structure. With the passivant: In HSE06 these atoms have left their sites in the clean stack, by up to 1.6 Å: in charge −1, F236. The energies and levels of such a charge include that rearrangement. With the passivant: In charge +1 the atoms ended in different forms in HSE06 and r²SCAN, so part of their difference is one of structure. With the passivant: In HSE06's charge +1 the stack has rebonded well beyond the defect, and an atom over 5 Å away has moved by over 1 Å. Its energy and levels include that rearrangement. With the passivant: In HSE06 the far atoms' potential fits the model of charge +1 poorly, so its correction is less sure.", "HSE06": -6.04, "HISS": -6.36, "r²SCAN": -5.52}, {"member": "at a depth of 0.5 Å (O196, which was bonded to one Al and one Si)", "note": "At mid-gap HSE06 has the charge 0 when bare, and +1 with the passivant. Bare: In HSE06's charge +2 the form given has rebonded, so that the defect left the site at which it was made, or spread into the glass. A level to a charge that stayed includes that rearrangement, which needn't be undone when the carrier returns. Bare: In HSE06 the far atoms' potential fits the model of charge +2 poorly, so its correction is less sure. With the passivant: In HSE06 these atoms have left their sites in the clean stack, by up to 3.2 Å: in charge +1 and 0, O58; in charge −1, F236. The energies and levels of such a charge include that rearrangement. With the passivant: In HSE06's charge 0 the defect's rebonding has left Al33 short of a bond, about 6 Å away and 4.8 Å into the amorphous Al₂O₃ from interface 1, amorphous Al₂O₃ under amorphous SiO₂. In charge 0 an unpaired electron is centred there. A carrier on such an atom counts as staying at the defect, but the place given and the model of the images don't follow it there. With the passivant: In charge −1 the F has bonded to Al50, 3.2 Å from the vacant site, and the vacancy has the bare neutral's Al39–Si149 bond. That charge's energies and levels are those of the neutral vacancy with a fluoride beside it.", "HSE06": -5.16, "HISS": -5.63, "r²SCAN": -5.0}, {"member": "at a depth of 1.7 Å (O124, which was bonded to two Si)", "note": "At mid-gap HSE06 has the charge 0 when bare, and +1 with the passivant. With the passivant: In HSE06 these atoms have left their sites in the clean stack, by up to 1.9 Å: in charge −1, O57. The energies and levels of such a charge include that rearrangement.", "HSE06": -5.6, "HISS": -5.86, "r²SCAN": -5.38}, {"member": "at a depth of 5.9 Å (O211, which was bonded to two Si)", "note": "At mid-gap HSE06 has the charge 0 when bare, and +1 with the passivant. ", "HSE06": -5.91, "HISS": -6.45, "r²SCAN": -5.72}], "agreement": {"margin": 0.05, "all methods": {"on_each_member's_sign": {"agree": 4, "disagree": 0}, "on_each_pair's_order": {"agree": 5, "disagree": 1}}, "HISS against HSE06": {"on_each_member's_sign": {"agree": 4, "disagree": 0}, "on_each_pair's_order": {"agree": 5, "disagree": 1}, "mean_difference": -0.398, "mean_absolute_difference_as_percent_of_the_mean_size": 7.0, "mean_absolute_difference_in_changes_between_members_as_percent_of_their_mean_size": 33.6}, "r²SCAN against HSE06": {"on_each_member's_sign": {"agree": 4, "disagree": 0}, "on_each_pair's_order": {"agree": 5, "disagree": 1}, "mean_difference": 0.273, "mean_absolute_difference_as_percent_of_the_mean_size": 4.8, "mean_absolute_difference_in_changes_between_members_as_percent_of_their_mean_size": 37.6}}}, {"quantity": "the level +1/0 with the passivant, in eV over the valence edge of amorphous Al₂O₃", "methods_and_checks": ["Plane-wave PAW DFT, with waves that fade out about a cutoff of 510 eV and end at 561, the one k-point (¼, ¼, ¼) and 0.01 eV of Gaussian smearing. The meta-GGA r²SCAN and the screened hybrid HSE06 each relaxed all the atoms, at a fixed lattice. The learned potential PET-MAD proposed the forms. Each defect is in its lowest held charge, and a group such as OH is whole unless a note says otherwise. A layer's band edges are calculated apart, in the same functional on a k-mesh, and lined up by the potential at its inner atoms. They are the bulk material's, and lack a thin layer's confinement, though a monolayer's are those of the lone sheet. A crystal's have r²SCAN's shift from spin–orbit coupling, which nothing else has, and a glass's lie in the tails of its bands. Against 10 measured activation energies of H₂'s reaction with dangling bonds and of the H's loss, with zero-point terms, HSE06 was 0.35 eV off on average (16% of their size). That missed our marks, but beat predicting no change between like cases. The others' mean misses were: HISS 0.36 eV (17%), r²SCAN 0.39 eV (18%). At the Si and Ge of a channel, its barriers counted from H₂ in the gas were on average 0.33 eV too low (21%), and its energies to free an H atom 0.48 eV too high (18%). Some of the measured barriers count from H₂ dissolved in the oxide, which could move that first error by 0.1 eV (6%) either way. Those are all in Si, SiGe, SiC or SiO₂, and no other material's, passivant's or step's energy was checked. r²SCAN's anharmonic X–H stretches were on average 2.6% from 12 measured ones, some of them on free surfaces. That failed our check, as it did no better between like cases than predicting no change. Against 10 measured levels of dangling bonds at Si and SiC under SiO₂, HSE06 was 0.58 eV off on average (28% of the gap). That failed our check, as it did no better between like cases than predicting no change. On Si its +1/0 levels were on average 0.31 eV too low (28%), and its 0/−1 levels 0.13 eV too high (12%). On SiC those of a C adatom over a second-layer C, which may not be the measured centre, were 2.01 eV too high (62%). Against 46 measured levels of main-group defects in bulk crystals, placed in the middle of such stacks' channels, HSE06 gave a value for 43, and was 0.13 eV off on average (7% of the gap). That missed our marks, but beat predicting no change between like cases. Against 24 measured levels of transition metals placed likewise, HSE06 was 0.18 eV off on average (13% of the gap). That passed our check. Against 9 measured levels in insulators, which are less surely assigned, HSE06 gave a value for 7, and was 0.54 eV off on average (8% of the insulator's calculated gap), mostly too low. That missed our marks, but beat predicting no change between like cases. Against 36 measured valence offsets at insulators, HSE06 was 0.73 eV off on average (36% of their size), mostly too low. That missed our marks, but beat predicting no change between like cases. HSE06's isotropic hyperfine couplings were a median of 22% from 9 measured ones. That missed our marks, but beat predicting no change between like cases."], "members": [{"member": "at a depth of -0.6 Å (O128, which was bonded to one Al and one Si)", "note": "In HSE06 these two charges are never the lowest together. Bare: In charge +2 and +1 the atoms ended in different forms in HSE06 and r²SCAN, so part of their difference is one of structure. With the passivant: In HSE06 these atoms have left their sites in the clean stack, by up to 1.6 Å: in charge −1, F236. The energies and levels of such a charge include that rearrangement. With the passivant: In charge +1 the atoms ended in different forms in HSE06 and r²SCAN, so part of their difference is one of structure. With the passivant: In HSE06's charge +1 the stack has rebonded well beyond the defect, and an atom over 5 Å away has moved by over 1 Å. Its energy and levels include that rearrangement. With the passivant: In HSE06 the far atoms' potential fits the model of charge +1 poorly, so its correction is less sure.", "HSE06": 5.61, "HISS": 6.44, "TASK": 4.89, "r²SCAN": 4.29}, {"member": "at a depth of 0.5 Å (O196, which was bonded to one Al and one Si)", "note": "In HSE06 these two charges are never the lowest together. Bare: In HSE06's charge +2 the form given has rebonded, so that the defect left the site at which it was made, or spread into the glass. A level to a charge that stayed includes that rearrangement, which needn't be undone when the carrier returns. Bare: In HSE06 the far atoms' potential fits the model of charge +2 poorly, so its correction is less sure. With the passivant: In HSE06 these atoms have left their sites in the clean stack, by up to 3.2 Å: in charge +1 and 0, O58; in charge −1, F236. The energies and levels of such a charge include that rearrangement. With the passivant: In HSE06's charge 0 the defect's rebonding has left Al33 short of a bond, about 6 Å away and 4.8 Å into the amorphous Al₂O₃ from interface 1, amorphous Al₂O₃ under amorphous SiO₂. In charge 0 an unpaired electron is centred there. A carrier on such an atom counts as staying at the defect, but the place given and the model of the images don't follow it there. With the passivant: In charge −1 the F has bonded to Al50, 3.2 Å from the vacant site, and the vacancy has the bare neutral's Al39–Si149 bond. That charge's energies and levels are those of the neutral vacancy with a fluoride beside it.", "HSE06": 4.29, "HISS": 5.08, "TASK": 3.79, "r²SCAN": 3.38}, {"member": "at a depth of 1.7 Å (O124, which was bonded to two Si)", "note": "In HSE06 these two charges are never the lowest together. With the passivant: In HSE06 these atoms have left their sites in the clean stack, by up to 1.9 Å: in charge −1, O57. The energies and levels of such a charge include that rearrangement.", "HSE06": 5.97, "HISS": 6.89, "TASK": 5.44, "r²SCAN": 4.96}, {"member": "at a depth of 5.9 Å (O211, which was bonded to two Si)", "HSE06": 3.32, "HISS": 3.99, "TASK": 2.6, "r²SCAN": 2.43}], "agreement": {"margin": 0.05, "HISS against HSE06": {"on_each_member's_sign": {"agree": 4, "disagree": 0}, "on_each_pair's_order": {"agree": 6, "disagree": 0}, "mean_difference": 0.803, "mean_absolute_difference_as_percent_of_the_mean_size": 16.7, "mean_absolute_difference_in_changes_between_members_as_percent_of_their_mean_size": 8.5}, "TASK against HSE06": {"on_each_member's_sign": {"agree": 4, "disagree": 0}, "on_each_pair's_order": {"agree": 6, "disagree": 0}, "mean_difference": -0.617, "mean_absolute_difference_as_percent_of_the_mean_size": 12.9, "mean_absolute_difference_in_changes_between_members_as_percent_of_their_mean_size": 9.2}, "r²SCAN against HSE06": {"on_each_member's_sign": {"agree": 4, "disagree": 0}, "on_each_pair's_order": {"agree": 6, "disagree": 0}, "mean_difference": -1.03, "mean_absolute_difference_as_percent_of_the_mean_size": 21.5, "mean_absolute_difference_in_changes_between_members_as_percent_of_their_mean_size": 15.0}}}, {"quantity": "the level +1/−1 with the passivant, in eV over the valence edge of amorphous Al₂O₃", "methods_and_checks": ["Plane-wave PAW DFT, with waves that fade out about a cutoff of 510 eV and end at 561, the one k-point (¼, ¼, ¼) and 0.01 eV of Gaussian smearing. The meta-GGA r²SCAN and the screened hybrid HSE06 each relaxed all the atoms, at a fixed lattice. The learned potential PET-MAD proposed the forms. Each defect is in its lowest held charge, and a group such as OH is whole unless a note says otherwise. A layer's band edges are calculated apart, in the same functional on a k-mesh, and lined up by the potential at its inner atoms. They are the bulk material's, and lack a thin layer's confinement, though a monolayer's are those of the lone sheet. A crystal's have r²SCAN's shift from spin–orbit coupling, which nothing else has, and a glass's lie in the tails of its bands. Against 10 measured activation energies of H₂'s reaction with dangling bonds and of the H's loss, with zero-point terms, HSE06 was 0.35 eV off on average (16% of their size). That missed our marks, but beat predicting no change between like cases. The others' mean misses were: HISS 0.36 eV (17%), r²SCAN 0.39 eV (18%). At the Si and Ge of a channel, its barriers counted from H₂ in the gas were on average 0.33 eV too low (21%), and its energies to free an H atom 0.48 eV too high (18%). Some of the measured barriers count from H₂ dissolved in the oxide, which could move that first error by 0.1 eV (6%) either way. Those are all in Si, SiGe, SiC or SiO₂, and no other material's, passivant's or step's energy was checked. r²SCAN's anharmonic X–H stretches were on average 2.6% from 12 measured ones, some of them on free surfaces. That failed our check, as it did no better between like cases than predicting no change. Against 10 measured levels of dangling bonds at Si and SiC under SiO₂, HSE06 was 0.58 eV off on average (28% of the gap). That failed our check, as it did no better between like cases than predicting no change. On Si its +1/0 levels were on average 0.31 eV too low (28%), and its 0/−1 levels 0.13 eV too high (12%). On SiC those of a C adatom over a second-layer C, which may not be the measured centre, were 2.01 eV too high (62%). Against 46 measured levels of main-group defects in bulk crystals, placed in the middle of such stacks' channels, HSE06 gave a value for 43, and was 0.13 eV off on average (7% of the gap). That missed our marks, but beat predicting no change between like cases. Against 24 measured levels of transition metals placed likewise, HSE06 was 0.18 eV off on average (13% of the gap). That passed our check. Against 9 measured levels in insulators, which are less surely assigned, HSE06 gave a value for 7, and was 0.54 eV off on average (8% of the insulator's calculated gap), mostly too low. That missed our marks, but beat predicting no change between like cases. Against 36 measured valence offsets at insulators, HSE06 was 0.73 eV off on average (36% of their size), mostly too low. That missed our marks, but beat predicting no change between like cases. HSE06's isotropic hyperfine couplings were a median of 22% from 9 measured ones. That missed our marks, but beat predicting no change between like cases."], "members": [{"member": "at a depth of -0.6 Å (O128, which was bonded to one Al and one Si)", "note": "Bare: In charge +2 and +1 the atoms ended in different forms in HSE06 and r²SCAN, so part of their difference is one of structure. With the passivant: In HSE06 these atoms have left their sites in the clean stack, by up to 1.6 Å: in charge −1, F236. The energies and levels of such a charge include that rearrangement. With the passivant: In charge +1 the atoms ended in different forms in HSE06 and r²SCAN, so part of their difference is one of structure. With the passivant: In HSE06's charge +1 the stack has rebonded well beyond the defect, and an atom over 5 Å away has moved by over 1 Å. Its energy and levels include that rearrangement. With the passivant: In HSE06 the far atoms' potential fits the model of charge +1 poorly, so its correction is less sure.", "HSE06": 4.65, "HISS": 5.42, "TASK": 4.21, "r²SCAN": 3.6}, {"member": "at a depth of 0.5 Å (O196, which was bonded to one Al and one Si)", "note": "Bare: In HSE06's charge +2 the form given has rebonded, so that the defect left the site at which it was made, or spread into the glass. A level to a charge that stayed includes that rearrangement, which needn't be undone when the carrier returns. Bare: In HSE06 the far atoms' potential fits the model of charge +2 poorly, so its correction is less sure. With the passivant: In HSE06 these atoms have left their sites in the clean stack, by up to 3.2 Å: in charge +1 and 0, O58; in charge −1, F236. The energies and levels of such a charge include that rearrangement. With the passivant: In HSE06's charge 0 the defect's rebonding has left Al33 short of a bond, about 6 Å away and 4.8 Å into the amorphous Al₂O₃ from interface 1, amorphous Al₂O₃ under amorphous SiO₂. In charge 0 an unpaired electron is centred there. A carrier on such an atom counts as staying at the defect, but the place given and the model of the images don't follow it there. With the passivant: In charge −1 the F has bonded to Al50, 3.2 Å from the vacant site, and the vacancy has the bare neutral's Al39–Si149 bond. That charge's energies and levels are those of the neutral vacancy with a fluoride beside it."}, {"member": "at a depth of 1.7 Å (O124, which was bonded to two Si)", "note": "With the passivant: In HSE06 these atoms have left their sites in the clean stack, by up to 1.9 Å: in charge −1, O57. The energies and levels of such a charge include that rearrangement.", "HSE06": 4.67, "HISS": 5.45, "TASK": 4.21, "r²SCAN": 3.74}]}, {"quantity": "the level 0/−1 with the passivant, in eV over the valence edge of amorphous Al₂O₃", "methods_and_checks": ["Plane-wave PAW DFT, with waves that fade out about a cutoff of 510 eV and end at 561, the one k-point (¼, ¼, ¼) and 0.01 eV of Gaussian smearing. The meta-GGA r²SCAN and the screened hybrid HSE06 each relaxed all the atoms, at a fixed lattice. The learned potential PET-MAD proposed the forms. Each defect is in its lowest held charge, and a group such as OH is whole unless a note says otherwise. A layer's band edges are calculated apart, in the same functional on a k-mesh, and lined up by the potential at its inner atoms. They are the bulk material's, and lack a thin layer's confinement, though a monolayer's are those of the lone sheet. A crystal's have r²SCAN's shift from spin–orbit coupling, which nothing else has, and a glass's lie in the tails of its bands. Against 10 measured activation energies of H₂'s reaction with dangling bonds and of the H's loss, with zero-point terms, HSE06 was 0.35 eV off on average (16% of their size). That missed our marks, but beat predicting no change between like cases. The others' mean misses were: HISS 0.36 eV (17%), r²SCAN 0.39 eV (18%). At the Si and Ge of a channel, its barriers counted from H₂ in the gas were on average 0.33 eV too low (21%), and its energies to free an H atom 0.48 eV too high (18%). Some of the measured barriers count from H₂ dissolved in the oxide, which could move that first error by 0.1 eV (6%) either way. Those are all in Si, SiGe, SiC or SiO₂, and no other material's, passivant's or step's energy was checked. r²SCAN's anharmonic X–H stretches were on average 2.6% from 12 measured ones, some of them on free surfaces. That failed our check, as it did no better between like cases than predicting no change. Against 10 measured levels of dangling bonds at Si and SiC under SiO₂, HSE06 was 0.58 eV off on average (28% of the gap). That failed our check, as it did no better between like cases than predicting no change. On Si its +1/0 levels were on average 0.31 eV too low (28%), and its 0/−1 levels 0.13 eV too high (12%). On SiC those of a C adatom over a second-layer C, which may not be the measured centre, were 2.01 eV too high (62%). Against 46 measured levels of main-group defects in bulk crystals, placed in the middle of such stacks' channels, HSE06 gave a value for 43, and was 0.13 eV off on average (7% of the gap). That missed our marks, but beat predicting no change between like cases. Against 24 measured levels of transition metals placed likewise, HSE06 was 0.18 eV off on average (13% of the gap). That passed our check. Against 9 measured levels in insulators, which are less surely assigned, HSE06 gave a value for 7, and was 0.54 eV off on average (8% of the insulator's calculated gap), mostly too low. That missed our marks, but beat predicting no change between like cases. Against 36 measured valence offsets at insulators, HSE06 was 0.73 eV off on average (36% of their size), mostly too low. That missed our marks, but beat predicting no change between like cases. HSE06's isotropic hyperfine couplings were a median of 22% from 9 measured ones. That missed our marks, but beat predicting no change between like cases."], "members": [{"member": "at a depth of -0.6 Å (O128, which was bonded to one Al and one Si)", "note": "In HSE06 these two charges are never the lowest together. Bare: In charge +2 and +1 the atoms ended in different forms in HSE06 and r²SCAN, so part of their difference is one of structure. With the passivant: In HSE06 these atoms have left their sites in the clean stack, by up to 1.6 Å: in charge −1, F236. The energies and levels of such a charge include that rearrangement. With the passivant: In charge +1 the atoms ended in different forms in HSE06 and r²SCAN, so part of their difference is one of structure. With the passivant: In HSE06's charge +1 the stack has rebonded well beyond the defect, and an atom over 5 Å away has moved by over 1 Å. Its energy and levels include that rearrangement. With the passivant: In HSE06 the far atoms' potential fits the model of charge +1 poorly, so its correction is less sure.", "HSE06": 3.7, "HISS": 4.41, "r²SCAN": 2.9}, {"member": "at a depth of 0.5 Å (O196, which was bonded to one Al and one Si)", "note": "In HSE06 these two charges are never the lowest together. Bare: In HSE06's charge +2 the form given has rebonded, so that the defect left the site at which it was made, or spread into the glass. A level to a charge that stayed includes that rearrangement, which needn't be undone when the carrier returns. Bare: In HSE06 the far atoms' potential fits the model of charge +2 poorly, so its correction is less sure. With the passivant: In HSE06 these atoms have left their sites in the clean stack, by up to 3.2 Å: in charge +1 and 0, O58; in charge −1, F236. The energies and levels of such a charge include that rearrangement. With the passivant: In HSE06's charge 0 the defect's rebonding has left Al33 short of a bond, about 6 Å away and 4.8 Å into the amorphous Al₂O₃ from interface 1, amorphous Al₂O₃ under amorphous SiO₂. In charge 0 an unpaired electron is centred there. A carrier on such an atom counts as staying at the defect, but the place given and the model of the images don't follow it there. With the passivant: In charge −1 the F has bonded to Al50, 3.2 Å from the vacant site, and the vacancy has the bare neutral's Al39–Si149 bond. That charge's energies and levels are those of the neutral vacancy with a fluoride beside it."}, {"member": "at a depth of 1.7 Å (O124, which was bonded to two Si)", "note": "In HSE06 these two charges are never the lowest together. With the passivant: In HSE06 these atoms have left their sites in the clean stack, by up to 1.9 Å: in charge −1, O57. The energies and levels of such a charge include that rearrangement.", "HSE06": 3.37, "HISS": 4.02, "TASK": 2.97, "r²SCAN": 2.52}, {"member": "at a depth of 5.9 Å (O211, which was bonded to two Si)", "HSE06": 5.16, "HISS": 6.03, "r²SCAN": 4.36}]}]}